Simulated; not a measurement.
{"step": "COH* → OH* + C*", "face": "ZrSi₂(021)", "about": "Part of a network of reactions for the thermal atomic layer deposition of ZrSi2 on itself. The slab was cut from the crystal at rev-vdW-DF2's lattice (a = 3.698, b = 14.789, c = 3.674 Å), and is 8.9 Å thick, with its lowest 56% of atoms held and Si outermost. In rev-vdW-DF2 it had the lowest surface energy, by only 2.8%, of 36 endings of 9 low-index faces that aren't polar, each in its smallest cell, at chemical potentials midway between those of the film's equilibria with its two neighbouring solids. In rev-vdW-DF2's tests of this slab with Cl, CO and an adatom, a finer k-mesh than the energies' moved an energy of adsorption by up to 0.02 eV (1.3%), a wider cell (where the site was the same) by 0.03 eV (2.3%), and more held layers by 0.10 eV (7.1%), where the percentages are of those energies' mean size. By rev-vdW-DF2's static energies this ending would take up more Si even at the film's Si-poor limit, so a lone fragment here binds to a face that would probably be partly covered.", "method": "Plane-wave PAW DFT in our DFT code. rev-vdW-DF2 made the structures and vibrations, from starts that learned potentials proposed, and r²SCAN+rVV10, optB88-vdW and RPBE are single points on those structures. optB88-vdW is close kin to rev-vdW-DF2, so their agreement shows little, and RPBE has no dispersion, so it binds large fragments too weakly. A star marks what is adsorbed. Each fragment is alone in its cell on a clean face, where a film that grows is crowded and rough. Energies are electronic, with no zero-point energy unless they say so. The slab is Zr18Si36, with its lowest 30 atoms held, in a cell of 0.92 nm² by 25 Å, with a dipole correction. Its k-mesh is 2×2 shifted for structures and 3×3 for energies, which are extrapolated from a Gaussian smearing of 0.2 eV. Each energy had a search for lower electronic states. rev-vdW-DF2's also tested for a magnet, and the other methods have spin only where it found one. Wavenumbers are with the slab held still, so by the reduced mass the stretch of a bond to one of its atoms is too low, by up to about half where that atom is much the lighter. Reactants and products are each at their lowest found, and apart, from runs that aren't among those timed here. Atoms count as bonded within 1.22 times the sum of their covalent radii plus 0.1 Å, and hollows of different stacking aren't told apart.", "search": "The learned potential PET-MAD began 18 scans and 40 guesses with the bonds half made, and refined the lowest, which it also tried at 24 other places. Another learned potential climbed from 32 copies of the lowest tops. DFT tried 3 of the lowest paths, and a lower one may exist. Moves between sites and conformers are taken to be faster than the step. One calculator jumped between all these structures, which is the likely cause of any warning on its trajectory's energy.", "known_errors": ["Against 15 barriers of small molecules on Ru, Rh, Ir and NiAl, derived from measurements (three are those of functionals that match molecular beams, one of them RPBE), the mean absolute error was 0.41 eV (46% of the mean size) in rev-vdW-DF2, 0.50 (55%) in r²SCAN+rVV10, 0.35 (39%) in optB88-vdW and 0.16 (18%) in RPBE. On average rev-vdW-DF2 put the 7 from the gas 0.56 eV (77%) too low, the 5 splittings on the surface 0.29 eV (31%) too low and the 3 recombinations 0.28 eV (22%) too high. In rev-vdW-DF2, 29 differences between them of over 0.2 eV (0.87 on average) were 58% off, and 86% had the right sign. So rev-vdW-DF2 missed our pass mark (0.2 eV and 25%, with differences under 50% off and 85% right in sign). RPBE met it. Trends between faces are barely tested. No measured case had a halogen, a precursor or a large ligand, or was on Mo or a silicide.", "A random 162 steps were searched again on PET-MAD alone, about three times as hard and from another seed. In rev-vdW-DF2 its top was over 0.1 eV lower (about 14% of a typical barrier) in 24, and that much higher in 11. Only 10 of the lower ones were converged saddles that lead to the products, and those were at most 0.5 eV lower.", "As a test of the program alone, VASP made r²SCAN+rVV10 single points on the same structures for 1099 steps of smaller fragments without spin. Its barriers differed from our DFT code's by a mean 0.004 eV (0.6% of their mean size), and by at most 0.03."], "outcome": "The top is a saddle that was converged on DFT's forces, with a negative curvature along its mode. DFT relaxations from its two sides gave the structures before and after it. Those could stop at 0.05 eV/Å, so either may be a shelf and no true minimum.", "top_above_the_reactants_eV": {"rev-vdW-DF2": 0.33, "r²SCAN+rVV10": 0.38, "optB88-vdW": 0.3, "RPBE": 0.4, "range": "0.10 eV, 28% of their mean size (0.08 eV without RPBE)"}, "reaction_energy_eV": {"rev-vdW-DF2": -2.03, "r²SCAN+rVV10": -2.23, "optB88-vdW": -2.11, "RPBE": -1.83, "range": "0.40 eV, 20% of their mean size (0.20 eV without RPBE)", "signs": "agree"}, "rates": {"about": "By transition-state theory, at kT/h over the highest in free energy of the top and the two sides, with no tunnelling, diffusion or count of equivalent paths. Where two fragments meet, a constant is per site, and is to be multiplied by both coverages. The adsorbate's atoms vibrate harmonically on a rigid slab, with imaginary modes and those under 50 cm⁻¹ raised to that, which understates the entropy of what is loosely bound.", "°C": [200, 300, 400], "forward": {"rev-vdW-DF2_zero_point_change_to_the_top_eV": -0.02, "rev-vdW-DF2_prefactor_over_the_top_at_300_°C_per_s": "1.9e+12", "log10_rate_constant_per_s": {"rev-vdW-DF2": [9.0, 9.6, 10.0], "r²SCAN+rVV10": [8.5, 9.1, 9.6], "optB88-vdW": [9.3, 9.9, 10.2], "RPBE": [8.3, 9.0, 9.5], "range": [1.0, 0.9, 0.7], "range_without_RPBE": [0.8, 0.8, 0.6]}}, "backward": {"rev-vdW-DF2_zero_point_change_to_the_top_eV": -0.02, "rev-vdW-DF2_prefactor_over_the_top_at_300_°C_per_s": "7.1e+12", "log10_rate_constant_per_s": {"rev-vdW-DF2": [-12.1, -7.7, -4.6], "r²SCAN+rVV10": [-14.7, -9.9, -6.5], "optB88-vdW": [-12.6, -8.1, -5.0], "RPBE": [-10.7, -6.6, -3.7], "range": [4.0, 3.3, 2.8], "range_without_RPBE": [2.6, 2.2, 1.9]}}}, "in_rev-vdW-DF2": {"apart": {"COH*": "C to 2 Si and 2 Zr", "C*": "C to 2 Si and 2 Zr", "OH*": "O to 1 Si and 1 Zr"}, "along_the_path": {"before": {"eV_against_the_top_on_the_structures_mesh": -0.37, "parting_C1–O2_Å": 1.42, "bonded": "C to 2 Si and 2 Zr"}, "top": {"eV_against_the_top_on_the_structures_mesh": 0.0, "parting_C1–O2_Å": 1.74, "bonded": "C to 2 Si and 2 Zr; O to 1 Si"}, "after": {"eV_against_the_top_on_the_structures_mesh": -1.55, "parting_C1–O2_Å": 2.9, "bonded": "C to 2 Si and 2 Zr; O to 1 Si"}}, "at_the_top": {"bonds_to_the_slab_Å": {"C1–Si(s)": [1.83, 1.93], "C1–Zr(s)": [2.35, 2.36], "O2–Si(s)": [1.94]}, "own_bonds_Å": {"C1–O2": 1.74, "O2–H3": 0.98}, "bader_charge_e": -2.21, "bader_charges_e": {"C1": -1.71, "O2": -1.05, "H3": 0.55}, "work_function_eV": {"clean": 4.95, "with_it": 4.62}, "d_band_centre_of_the_bonded_atoms_when_clean_eV": 1.29, "largest_move_of_a_slab_atom_Å": 0.16, "wavenumbers_cm-1": "286i 135 296 383 409 707 733 881 3542", "structure_Å": "C1 0.00 0.00 0.11; O2 0.60 -0.46 1.68; H3 1.00 0.35 2.06; Zr(s) 1.27 1.39 -1.31; Zr(s) -0.82 -1.71 -1.29; Si(s) -1.49 0.98 -0.30; Si(s) 1.59 -1.09 0.13"}}, "run_times": ["a search for a fragment's poses with the learned potential PET-MAD (57 atoms): 232 s on 16 vCPUs (Intel Xeon).", "a search for a step's saddles with the learned potential PET-MAD (57 atoms): 744 s on 16 vCPUs (Intel Xeon).", "rev-vdW-DF2 search for a saddle and its ends in our DFT code, with the learned potential PET-MAD choosing the steps (57 atoms): 452 s on 16 vCPUs (AMD EPYC).", "rev-vdW-DF2 relaxation of a slab in our DFT code (54 atoms): 18 s on 16 vCPUs (AMD EPYC).", "rev-vdW-DF2 single point on a slab in our DFT code, with a search for lower electronic states, 3 runs (54 to 57 atoms): 11 to 113 s each on 16 vCPUs (AMD EPYC).", "r²SCAN+rVV10 single point on a slab in our DFT code, with a search for lower electronic states, 2 runs (54 to 57 atoms): 50 to 105 s each on 16 vCPUs (AMD EPYC, Intel Xeon).", "optB88-vdW single point on a slab in our DFT code, with a search for lower electronic states, 2 runs (54 to 57 atoms): 20 to 50 s each on 16 vCPUs (AMD EPYC, Intel Xeon).", "RPBE single point on a slab in our DFT code, with a search for lower electronic states, 2 runs (54 to 57 atoms): 16 to 46 s each on 16 vCPUs (AMD EPYC, Intel Xeon).", "searches for saddles and their ends with a learned potential, and not DFT (57 atoms): 35 s on one shared H100.", "rev-vdW-DF2 force constants of an adsorbate by finite differences in our DFT code (57 atoms): 132 s on 16 vCPUs (Intel Xeon)."]}